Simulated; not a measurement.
{"formula": "Ag3AuTe2", "space_group": "I4_132", "property": "Mössbauer parameters", "of": {"nucleus": "197Au"}, "method": {"name": "r²SCAN", "program": "dft", "known_error": "Those of linear gold(I) were 11 to 38% too small, and those of square-planar gold(III) up to 1.9 mm/s off, most of all where the measured one is near zero."}, "notes": ["Spin–orbit coupling is left out, which can move the gradients at and beside Au and Te. In our tests it moved some heavy elements' by next to nothing, and Bi's in Bi₂Se₃ by over half.", "The remaining notes are on the crystal's structure and ground state.", "The ground state's band edges weren't searched for again with spin–orbit coupling, so its gap with that may be too wide. The ground state's two gaps alone don't show whether spin–orbit coupling has inverted the bands.", "r²SCAN puts Cu's and Ag's filled d levels too high, so such a compound's gap is typically 0.6 to 1.1 eV too narrow, and can close."], "caution": "The crystal's structure or ground state is in some doubt; see the notes after the results.", "values": {"sites": {"Au": {"isomer_shift_mm_per_s": null, "quadrupole_splitting_mm_per_s": -4.03, "Vzz_1e21_V_per_m2": -38.0, "asymmetry": 0, "Vzz_axis": "along ⟨111⟩ (towards a neighbouring Te)"}}}, "structure": {"cell": {"a": 10.468}, "sites": [["Ag", "24f", 0.3569, 0, 0.25], ["Au", "8a", 0.125, 0.125, 0.125], ["Te", "16e", 0.2705, 0.2705, 0.2705]], "relaxed_in": "r²SCAN", "starting_structure": "a measured one from the Crystallography Open Database"}, "measured": ["The measured quadrupole splitting of its Au atoms is 4.56 mm/s, at 4.2 K, by Mössbauer spectroscopy, on natural single crystals (Wagner et al., The Canadian Mineralogist, 1992)."], "ground_state": {"method": "r²SCAN", "program": "dft", "energy_above_hull_meV_per_atom": 1, "magnetic_order": "none"}, "notes_on_the_results": {"notes": ["The parameters are for atoms at rest. Velocities are for the γ ray of 77.3 keV. The splitting has the sign of eQVzz, for the ground level's tabulated quadrupole moment Q of +547 mb (Stone, IAEA, INDC(NDS)-0833, 2021).", "At Au the isomer shift comes out as +2.07 mm/s.", "By Löwdin's projections in the DFT code, Au's d orbitals hold 9.76 electrons, and dxy + dx²−y² − (dxz + dyz)/2 − dz² is +0.14, with z along the axis of Vzz. These counts move charge from anions to cations, so they compare only between sites with like neighbours, and to about 0.03 electron. A positive imbalance makes Vzz more positive, but uneven p orbitals, which aren't counted, often outweigh it.", "The isomer shift is against a source in Pt, from the density at the nucleus by a straight line that is fitted to the measured shifts of 12 sites. It misses those by nearly a fifth of their range, so the shift isn't given as a value.", "The remaining notes are on the crystal's structure and ground state.", "Learned potentials relaxed some other structures of this formula and put them higher, and DFT didn't calculate them, so one may still be lower."]}, "run_times": {"this_property": ["r²SCAN single point with electric field gradients (24 atoms, 4×4×4 k-mesh): 42 s on 4 vCPUs (Intel Xeon).", "r²SCAN single point (24 atoms, 4×4×4 k-mesh): 55 s on 4 vCPUs (AMD EPYC).", "Together these used 6.5 vCPU-minutes."]}}